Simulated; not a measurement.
{"formula": "TiCoGe", "space_group": "P-62m", "property": "shifts of the vibrations at Γ with pressure", "method": {"name": "harmonic modes at Γ, from force constants by displacements in r²SCAN, in cells with 2% less and more volume, with the shape and atoms relaxed, in the same magnetic order", "program": "The DFT code, with our own scripts for the modes and their slopes", "known_error": "In our only test on a metal, Sb, the slope was nearly twice the measured one, while in 14 insulators without moments, half of 62 measured slopes, all under 10 cm⁻¹ per GPa, were met within 0.4."}, "notes": ["A Grüneisen parameter is −d ln ν/d ln V, and a slope is that times the frequency over the bulk modulus, both at zero pressure and 0 K.", "Under 50 cm⁻¹ neither a Grüneisen parameter nor a slope counts as a value, since a small error in the forces can change them much.", "In our tests, two codes' Grüneisen parameters differed by up to 0.15 for lines above 170 cm⁻¹, and mostly by up to 0.4 for those from 90 to 150, and none under 90 was compared. For a line near 90 cm⁻¹ that pressure softens fast, they were −5.9 and −4.4.", "In our tests on 20 non-magnetic metals in r²SCAN, 1.5 times the k-points along each axis changed the highest line's Grüneisen parameter by 3% or less in 18, and by 10 and 14% in the other two.", "The k-points can move a metal's low modes far: in our tests a denser mesh raised one by half in one metal, and made a large imaginary one real in another.", "The remaining notes are on the crystal's structure and ground state.", "r²SCAN can give a metal moments that are too large, or that the real one lacks, and can choose the wrong order."], "caution": "Some of these results are doubtful; see the notes after them.", "structure": {"cell": {"a": 6.263, "c": 3.618}, "sites": [["Ti", "3f", 0.4211, 0, 0], ["Co", "3g", 0.7521, 0, 0.5], ["Ge", "1a", 0, 0, 0], ["Ge", "2d", "1/3", "2/3", 0.5]], "relaxed_in": "r²SCAN", "starting_structure": "a calculated one from the Materials Project"}, "values": {"highest_mode_slope_cm-1_per_GPa": 3.4, "highest_mode_gruneisen_parameter": 1.82, "least_gruneisen_parameter_of_modes_from_50_cm-1": 1.0, "modes": [{"frequency_cm-1": 29, "symmetry": "A2″", "allowed_in": "infrared", "gruneisen_parameter": null, "slope_cm-1_per_GPa": null, "kinetic_energy_and_motion": "Co 40%, Ge 37%, Ti 23%"}, {"frequency_cm-1": 134, "symmetry": "E′", "allowed_in": "Raman and infrared", "gruneisen_parameter": 1.3, "slope_cm-1_per_GPa": 1.0, "kinetic_energy_and_motion": "Ge 63%, Ti 33%"}, {"frequency_cm-1": 155, "symmetry": "E″", "allowed_in": "Raman", "gruneisen_parameter": 2.7, "slope_cm-1_per_GPa": 2.5, "kinetic_energy_and_motion": "Co 100%; stretches Co–Ge"}, {"frequency_cm-1": 174, "symmetry": "E′", "allowed_in": "Raman and infrared", "gruneisen_parameter": 1.6, "slope_cm-1_per_GPa": 1.7, "kinetic_energy_and_motion": "Ge 53%, Co 44%"}, {"frequency_cm-1": 190, "symmetry": "A1′", "allowed_in": "Raman", "gruneisen_parameter": 1.0, "slope_cm-1_per_GPa": 1.1, "kinetic_energy_and_motion": "Ti 99%"}, {"frequency_cm-1": 200, "symmetry": "A2′", "allowed_in": "neither Raman nor infrared", "gruneisen_parameter": 1.96, "slope_cm-1_per_GPa": 2.4, "kinetic_energy_and_motion": "Co 96%; stretches Co–Ge"}, {"frequency_cm-1": 215, "symmetry": "A1″", "allowed_in": "neither Raman nor infrared", "gruneisen_parameter": 1.51, "slope_cm-1_per_GPa": 2.0, "kinetic_energy_and_motion": "Ge 100%"}, {"frequency_cm-1": 223, "symmetry": "E′", "allowed_in": "Raman and infrared", "gruneisen_parameter": 1.82, "slope_cm-1_per_GPa": 2.5, "kinetic_energy_and_motion": "Ti 50%, Co 43%"}, {"frequency_cm-1": 232, "symmetry": "E″", "allowed_in": "Raman", "gruneisen_parameter": 1.88, "slope_cm-1_per_GPa": 2.6, "kinetic_energy_and_motion": "Ti 100%"}, {"frequency_cm-1": 267, "symmetry": "E′", "allowed_in": "Raman and infrared", "gruneisen_parameter": 1.58, "slope_cm-1_per_GPa": 2.5, "kinetic_energy_and_motion": "Ge 50%, Ti 35%, Co 15%; stretches Co–Ge"}, {"frequency_cm-1": 270, "symmetry": "A1′", "allowed_in": "Raman", "gruneisen_parameter": 1.92, "slope_cm-1_per_GPa": 3.1, "kinetic_energy_and_motion": "Co 99%; stretches Co–Ge"}, {"frequency_cm-1": 281, "symmetry": "A2′", "allowed_in": "neither Raman nor infrared", "gruneisen_parameter": 1.64, "slope_cm-1_per_GPa": 2.8, "kinetic_energy_and_motion": "Ti 96%"}, {"frequency_cm-1": 286, "symmetry": "A2″", "allowed_in": "infrared", "gruneisen_parameter": 2.1, "slope_cm-1_per_GPa": 3.6, "kinetic_energy_and_motion": "Ge 72%, Co 28%; stretches Co–Ge"}, {"frequency_cm-1": 290, "symmetry": "E′", "allowed_in": "Raman and infrared", "gruneisen_parameter": 1.77, "slope_cm-1_per_GPa": 3.1, "kinetic_energy_and_motion": "Ge 47%, Co 45%; stretches Co–Ge"}, {"frequency_cm-1": 309, "symmetry": "A2″", "allowed_in": "infrared", "gruneisen_parameter": 1.78, "slope_cm-1_per_GPa": 3.3, "kinetic_energy_and_motion": "Ti 50%, Ge 50%"}, {"frequency_cm-1": 310, "symmetry": "E′", "allowed_in": "Raman and infrared", "gruneisen_parameter": 1.82, "slope_cm-1_per_GPa": 3.4, "kinetic_energy_and_motion": "Ti 45%, Ge 39%, Co 16%; stretches Co–Ge"}], "bulk_modulus_GPa": 166, "percent_change_of_axes_for_1_percent_of_volume": {"a": 0.39, "c": 0.22}}, "ground_state": {"method": "r²SCAN", "program": "dft", "energy_above_hull_meV_per_atom": 0, "magnetic_order": "antiferromagnetic"}, "notes_on_the_results": {"notes": ["If it's really a metal, free electrons largely hide the infrared lines.", "Its harmonic spectrum, by frozen waves, has a mode of 24i cm⁻¹ at L, so the crystal may distort at 0 K, and all of this is for the undistorted structure. r²SCAN can invent an imaginary mode in a magnetic metal: in our test it gave a stable ferromagnet (hcp Co) a large one, in two programs."]}, "run_times": {"this_property": ["r²SCAN relaxation in a fixed cell, 7 runs (18 atoms, 448 k-points, spin-polarised): from 49 s (2 steps) to 89 s (4 steps) on 16 vCPUs (AMD EPYC), summing to 7.7 min.", "r²SCAN finite-difference Γ-point phonons with their ground state, 3 runs (18 atoms, 448 k-points, spin-polarised): 35 to 41 min each on 16 vCPUs (AMD EPYC), summing to 1.9 h.", "Together these used 33 vCPU-hours."]}}